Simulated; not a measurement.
{"formula": "BaIr2O6", "space_group": "P-31m", "property": "surface energy and work function", "of": {"face": "(0 0 0 1)", "termination": "half a plane of Ba, with 3 O at 1.70 Å beneath it as cut"}, "method": {"name": "r²SCAN on a slab", "program": "dft", "known_error": "In our r²SCAN tests on four faces of Fe and Ni, work functions were 0.25 to 1.0 eV too low, and Fe's mean surface energy matched measurement; other magnets' are untested."}, "notes": ["Those differ slightly, which adds to the error of any difference between the runs, and can by itself fail a check.", "The slab was started in the crystal's magnetic order, and no other was tried at the face.", "The surface stress is rough: in our test on one face of a metal, it went from 0.8 to 1.9 N/m with the mesh and the thickness.", "The moments are sizes, for each element's outermost atoms, however deep those lie. Each is within a sphere whose radius is about 0.4 of its atom's shortest bond, so a change in that bond at the face changes the value by that alone.", "The cut leaves half of one plane on each side, and a face that ends in a whole plane can have very different values.", "The cut breaks 12.3 Ba–O (2.70 Å) bonds per nm², for the two new faces together.", "The slab is bare and stoichiometric. A learned potential (PET-OMat) chose its cut and starting positions, from which r²SCAN relaxed it. A reconstruction may have been missed, and no other thickness was tried.", "The values leave out spin–orbit coupling.", "The remaining notes are on the crystal's structure and ground state.", "Without a U, r²SCAN can turn an insulating oxide or halide with moments into a metal.", "r²SCAN can give a metal moments that are too large, or that the real one lacks, and can choose the wrong order."], "caution": "The crystal's structure or ground state is in some doubt; see the notes after the results.", "structure": {"cell": {"a": 5.315, "c": 5.555}, "sites": [["Ba", "1a", 0, 0, 0], ["Ir", "2d", "1/3", "2/3", 0.5], ["O", "6k", 0.3949, 0, 0.3065]], "relaxed_in": "r²SCAN", "starting_structure": "a calculated one from the Open Quantum Materials Database", "slab": {"atoms": 36, "thickness_A": 11.1, "surface_cell": {"a": 5.32, "b": 9.21, "gamma": 90.0}}}, "values": {"surface_energy_J_per_m2": 0.73, "work_function_eV": 2.81, "tensile_surface_stress_averaged_over_directions_N_per_m": -0.5, "outer_atoms_move_out_from_slab_middle_A": {"Ba": -0.48}, "moment_within_spheres_of_topmost_atoms_μB": {"Ir": 0.32}, "their_moment_within_spheres_in_the_crystal_μB": {"Ir": 0.4}}, "ground_state": {"method": "r²SCAN", "program": "dft", "energy_above_hull_meV_per_atom": 21, "magnetic_order": "antiferromagnetic"}, "notes_on_the_results": {"notes": ["The slab has a gap of 0.11 eV, at whose middle the Fermi level is taken.", "The remaining notes are on the crystal's structure and ground state.", "Spin–orbit coupling takes the ground state's density of states at the Fermi level from 0.10 to 0.03 per eV per atom.", "The moments vanish in a run with spin–orbit coupling, so the magnetic order that is given may exist only without it."]}, "run_times": {"this_property": ["The learned potential PET-OMat, first guess at the structure, which DFT may not use (18 atoms): 8 s on 4 vCPUs (Intel Xeon).", "The learned potential PET-OMat, screening and relaxations of candidate slabs, 4 runs: from 1.7 min (at most 96 atoms, 1 face) to 6.1 min (at most 157 atoms, 4 faces) on 16 vCPUs (AMD EPYC), summing to 16 min.", "r²SCAN relaxation in a fixed cell, 5 runs (spin-polarised, cell with vacuum): from 83 s (36 atoms, 28 k-points, 5 steps) to 11 min (54 atoms, 28 k-points, 15 steps) on 16 vCPUs (AMD EPYC), summing to 20 min.", "r²SCAN single point, 6 runs (spin-polarised): from 75 s (18 atoms, 825 k-points) to 5.8 min (54 atoms, 55 k-points, cell with vacuum) on 16 vCPUs (AMD EPYC), summing to 16 min.", "r²SCAN single point with band energies, 3 runs (bands at 22 k-points, spin-polarised, cell with vacuum): from 2.6 min (36 atoms, 66 k-points) to 6.2 min (54 atoms, 55 k-points) on 16 vCPUs (AMD EPYC), summing to 12 min.", "r²SCAN single point (54 atoms, 55 k-points, spin-polarised, cell with vacuum): 21 min on 16 vCPUs (AMD EPYC).", "Together these used 23 vCPU-hours.", "These runs were for 4 cuts of its faces together."]}}